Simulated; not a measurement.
{"formula": "Ge4Se3S", "space_group": "P-1", "property": "point defect", "of": {"defect": "Hf on Ge's site", "site": ["Ge", "2i", 0.2415, 0.6162, 0.6207]}, "method": {"name": "r²SCAN+rVV10 supercell at one k-point, searched from several starting structures in PBEsol, corrected for its size, and set against HSE06's band edges, with the energies of the states that are stable or nearly so from a larger supercell of 144 atoms", "program": "VASP 6.6.1, with our DFT code for the band edges and the permittivity, and pydefect 0.10.1 for the correction", "known_error": "Twenty-nine levels of Ti to Cu, nearly all in tetrahedral semiconductors, were 0.2 eV from measured ones on average, but both in gaps of over 3.5 eV were 0.8 too high; formation energies were 0.5 eV off for Schottky and Frenkel pairs, nearly all in halides, and a like calculation of neutral oxygen vacancies was 0.8 eV off; those tests had no larger supercell and no 4d or 5d guest."}, "notes": ["Where Hf has a partly filled d or f shell, its levels are less sure, since r²SCAN misplaces such a shell.", "Each charge's spin was chosen at a k-point that splits degenerate levels, and in PBEsol unless another came close there, so a higher one may be the true one. Only the nearest neighbours are listed, so longer bonds may be left out. An element's sites are numbered in the order in which the structure lists them.", "Spin–orbit coupling is left out, though it is strong in the 5d shell of Hf, so any level or spin that involves that shell is less sure.", "The remaining notes are on the crystal's structure and ground state.", "The gap in r²SCAN+rVV10 is typically 20 to 30% too narrow, by our tests."], "caution": "Some of these results are doubtful; see the notes after them.", "values": {"host_band_gap_eV": 1.45, "stable_charges": [2, 1, 0], "further_charges_may_be_stable": true, "transition_levels": [{"charges": "+2/+1", "above_valence_band_eV": 0.73, "below_conduction_band_eV": 0.73}, {"charges": "+1/0", "above_valence_band_eV": null, "below_conduction_band_eV": null}], "formation_energy_with_fermi_level_at_valence_band_top_eV": {"+2": 1.48, "+1": 2.2, "0": null}, "formation_energy_with_fermi_level_in_mid_gap_eV": 2.93, "growth_for_these_energies": {"favours_the_defect": "most", "chemical_potentials_from_elements_at_0_K_eV": {"Hf": -4.22, "Ge": 0.0}, "in_equilibrium_with": ["the phases into which the crystal would decompose, in its place", "solid GeS₂ from the Materials Project", "solid HfS₂ from the Materials Project"]}, "unpaired_electrons": {"+2": 0, "+1": 1}, "capture_of_a_carrier": {"charge_before": 1, "captures": "hole", "zero_phonon_line_eV": 0.73, "relaxation_energy_eV": 0.16, "mean_phonon_energy_meV": 28, "huang_rhys_factor": null, "classical_barrier_to_nonradiative_capture_eV": 0.49, "emission_peak_if_radiative_eV": 0.57, "emission_width_at_300_K_eV": 0.23}}, "structure": {"cell": {"a": 5.877, "b": 5.877, "c": 11.481, "alpha": 101.78, "beta": 102.24, "gamma": 100.62}, "sites": [["Ge", "2i", 0.1279, 0.2457, 0.1247], ["Ge", "2i", 0.2415, 0.6162, 0.6207], ["Ge", "2i", 0.244, 0.8698, 0.3799], ["Ge", "2i", 0.3624, 0.255, 0.8678], ["Se", "2i", 0.2074, 0.6968, 0.1511], ["Se", "2i", 0.2975, 0.8065, 0.8499], ["Se", "2i", 0.3034, 0.2988, 0.3547], ["S", "2i", 0.1889, 0.2113, 0.6501]], "relaxed_in": "r²SCAN+rVV10", "starting_structure": "an ordered model of a disordered alloy, made by putting other elements into a structure from the Materials Project or the Crystallography Open Database and relaxing it with the learned potential PET-OMat"}, "ground_state": {"method": "r²SCAN+rVV10", "program": "our DFT code", "energy_above_hull_meV_per_atom": 31, "magnetic_order": "none"}, "notes_on_the_results": {"notes": ["Charges from +2 to 0 were calculated, in a supercell of 64 atoms whose images lie 11.8 Å apart. There, at one mean-value k-point, away from Γ, VASP relaxed 35 defect structures with PBEsol, and then, with r²SCAN+rVV10, the best at each charge that the defect held. A relaxation stops, often at its first step in the second functional, once it is predicted to gain under 4 meV more in the first or 8 meV in the second, and that gain is counted. One that runs out of steps may have up to 50 meV left. The size correction (after Kumagai and Oba) uses a static permittivity of 17 to 22 by axis. Each of three sites of Ge had its own search through the charges. The numbers here are for the site Ge2, on which the defect costs least in r²SCAN+rVV10, to within 0.05 eV, at a charge of 0. Of the four sites that Ge has, only three were calculated.", "Aligned by the mean electrostatic potential, HSE06's valence-band top lies 0.15 eV below r²SCAN+rVV10's, and its conduction-band bottom 0.21 eV above r²SCAN+rVV10's, whose gap is 1.10 eV with the supercell's settings. Unless it is said below, a deep level stays put while those edges move, so its depth changes by that edge's shift.", "With r²SCAN+rVV10, VASP also relaxed the states that are stable or nearly so in a larger supercell, of 144 atoms whose images lie 15.6 Å apart, and corrected them likewise. That changed their energies by −0.06 eV at +2, −0.02 eV at +1 and +0.05 eV at 0. The results include those changes, while the structures, the relaxation that follows a capture and any other state's energy are the first cell's. Counting from the valence-band top, the first cell alone gave (+2/+1) at 0.68 eV; (+1/0) at 1.41 eV.", "The level (+1/0) isn't given: a further electron may well be held like the one before it, but this method can't show how deeply. It isn't known whether the defect can turn negative.", "At a charge of +2, it has 2 S at 2.56 to 2.89 Å, 4 Se at 2.68 to 3.11 Å and 2 Ge at 3.07 Å, where Ge had 1 S at 2.44 Å and 2 Se at 2.57 Å, and lies 0.4 Å off the site. At a charge of +1, with one unpaired electron and 55% of the atoms' spin on one Hf, it has 1 S at 2.47 Å, 4 Se at 2.72 to 2.97 Å and 1 Ge at 2.90 Å, where Ge had 1 S at 2.44 Å and 2 Se at 2.57 Å, and lies 0.4 Å off the site.", "These energies put the crystal 31 meV per atom above its competing phases of other formulas, so it is taken as level with them, which narrows the chemical potentials' range or fixes them.", "At a charge of +1 the defect can capture a hole from the valence-band top, which frees 0.73 eV. The atoms then move, by 7.4 amu^½ Å in mass-weighted distance, and give 0.16 eV to phonons, so the emission peaks at 0.57 eV. Of that relaxation, 0.06 eV is the correction for the cell's size, mostly for the ions' polarisation beyond it. The motion and its forces are only those within the cell. By the forces that set off that motion, the phonons' mean energy is 28 meV, and so the Huang–Rhys factor is 5.8. That makes the band 0.16 eV wide at half its height in the cold, and 0.23 eV at 300 K. The two states' parabolas cross 0.49 eV up, which is the classical barrier to capture without light. Any error in HSE06's gap passes into these energies. Stiff modes rule the phonons' mean energy, and far softer ones the atoms' motion, so that Huang–Rhys factor can't be trusted. This isn't the light of a transition within Hf's own d or f shells, which wasn't calculated. In our tests in GaN, this method's emission peaks were 0.15 to 0.9 eV too low.", "The levels on the other sites are only for information, and are from r²SCAN+rVV10's energies in the first supercell, counted from HSE06's valence-band top. On Ge3 it costs 0.27 eV more in mid-gap, and has (+2/+1) shallow, about 0.042 eV from the conduction-band bottom by a hydrogen-like model; (+1/0) shallow, about 0.011 eV from the conduction-band bottom by a hydrogen-like model. On Ge1 it costs 0.30 eV more in mid-gap, and has (+2/+1) at 0.78 eV; (+1/0) at 1.42 eV.", "These further numbers aren't settled. By r²SCAN+rVV10's own states, at +2, +1 and 0, (+1/0) lies 0.03 eV inside the conduction band. A carrier in a wide orbital is counted from its band edge there, and moves with it from r²SCAN to HSE06. The energy of so spread an electron depends on the cell. At its one k-point, the perfect crystal's lowest empty level lies 0.10 eV above the conduction-band bottom.", "These numbers aren't settled, and are only for information. With the Fermi level at the valence-band top, the formation energy came out at 3.65 eV or less at a charge of 0. A bound isn't a run's energy, but that of the next charge with a weakly bound carrier added.", "The functionals r²SCAN+rVV10, HSE06 and DD-RSH-CAM agree that this defect can turn positive (a donor level), and that it is stable at a charge of +2, +1 and 0. A level counts here however deep it is, and needn't dope the crystal. Further charges may be stable in each. The one level that can be compared is (+2/+1): r²SCAN+rVV10, HSE06 and DD-RSH-CAM put it 50%, 55% and 54% of the way up their gaps, and differ by 5% of the gap. Levels that aren't settled in r²SCAN+rVV10, HSE06 or DD-RSH-CAM are left out of this comparison, and the functionals may differ more on those. These results aren't independent: each hybrid starts from r²SCAN+rVV10's structures and spins and tries no other charge, and r²SCAN+rVV10 takes HSE06's band edges."]}, "run_times": {"this_property": ["Our DFT code, r²SCAN single point (16 atoms, 32 k-points): 13 s on 4 vCPUs (AMD EPYC).", "Our DFT code, r²SCAN single point (16 atoms, 140 k-points): 18 s on 16 vCPUs (AMD EPYC).", "Our DFT code, r²SCAN single point with band energies, 3 runs (16 atoms): from 8 s (60 k-points, bands at 4 k-points) to 20 s (32 k-points, bands at 133 k-points) on 16 vCPUs (AMD EPYC), summing to 41 s.", "Our DFT code, r²SCAN single point with band energies (16 atoms, 32 k-points, bands at 15 k-points): 17 s on 4 vCPUs (AMD EPYC).", "Our DFT code, HSE06 single point with band energies (16 atoms, 60 k-points, bands at 9 k-points): 6.8 min on 32 vCPUs (AMD EPYC).", "Our DFT code, r²SCAN DFPT Γ-point phonons, permittivity and Born charges with their ground state (16 atoms, 84 k-points, 216-point k-mesh for the density and further k-points of its own for the field's response): 7.6 min on 16 vCPUs (AMD EPYC).", "pydefect, finite-size charge corrections, 26 runs: 2 to 3 s each on 4 vCPUs (AMD EPYC), summing to 63 s.", "Its runs, timed or not, include those on the perfect crystal, and any on an element, but not those behind its hull of competing phases."]}}